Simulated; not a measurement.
{"formula": "ZrCu2Al4", "space_group": "P2_1/m", "property": "plasma frequency and Fermi velocity", "method": {"name": "r²SCAN", "program": "The DFT code and BoltzTraP2 26.3.1", "known_error": "In our tests on 28 metals, its plasma frequencies missed the measured ones by 13% in the median and were mostly too high, most of all in the magnets Fe and FeSn, at 1.7 and 2.6 times the measured."}, "notes": ["BoltzTraP2 interpolated the bands from 1958 irreducible k-points. The sums over the Fermi surface are at 300 K, without spin–orbit coupling. The plasma frequency is Drude's, unscreened. All electrons are taken to have one mean free path λ, which isn't calculated. Correlations that make electrons heavier are left out."], "values": {"plasma_frequency_eV": 2.71, "rms_fermi_velocity_1e5_m_per_s": 5.25, "resistivity_times_mean_free_path_1e-16_ohm_m2": 37.4, "lowest_plasma_frequency_eV": 2.43, "highest_plasma_frequency_eV": 3.09, "resistivity_times_mean_free_path_along_best_axis_1e-16_ohm_m2": 30.8, "resistivity_times_mean_free_path_along_worst_axis_1e-16_ohm_m2": 42.7}, "structure": {"cell": {"a": 6.409, "b": 4.054, "c": 8.764, "beta": 109.63}, "sites": [["Zr", "2e", 0.143, 0.25, 0.2808], ["Cu", "2e", 0.7162, 0.25, 0.9188], ["Cu", "2e", 0.7207, 0.25, 0.4358], ["Al", "2e", 0.1006, 0.25, 0.6173], ["Al", "2e", 0.1156, 0.25, 0.9384], ["Al", "2e", 0.5132, 0.25, 0.6224], ["Al", "2e", 0.5561, 0.25, 0.1397]], "relaxed_in": "r²SCAN", "starting_structure": "a calculated one from the Alexandria database"}, "ground_state": {"method": "r²SCAN", "program": "dft", "energy_above_hull_meV_per_atom": 57, "magnetic_order": "none"}, "notes_on_the_results": {"notes": ["The plasma frequency is 3.09 eV along a, 2.56 along b and 2.43 normal to the ab plane, with a root mean square of 2.71. On their own k-mesh, these sums have 0.16 states per eV and atom at the Fermi level.", "The resistivity times λ is 30.8 × 10⁻¹⁶ Ω m² at 6° from a, 41.2 along b and 42.7 at 6° from the normal to the ab plane, with a harmonic mean of 37.4."]}, "run_times": {"this_property": ["r²SCAN single point with band energies, 8 runs (14 atoms, 240 k-points): from 11 s (bands at 104 k-points) to 31 s (bands at 979 k-points) on 16 vCPUs (AMD EPYC), summing to 2.8 min.", "BoltzTraP2, band interpolation and Boltzmann transport, 4 runs (14 atoms, 7 bands): from 4 s (104 irreducible k-points) to 23 s (1,958 irreducible k-points) on 4 vCPUs (AMD EPYC), summing to 38 s.", "Together these used 48 vCPU-minutes."]}}